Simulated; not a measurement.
{"formula": "CuMnTaO6", "space_group": "P4_2nm", "property": "refractive index and optical absorption", "method": {"name": "r²SCAN+U by independent particles, moved to HSE06's gap, without excitons, local fields, phonons or spin–orbit coupling", "program": "dft", "known_error": "We have no test on magnets, and in our tests on 54 other crystals with direct gaps over 1.2 eV, it missed the refractive index measured below the gap by 3% on average."}, "notes": ["The onsets share the error of HSE06's gap. In our tests on 44 magnetic insulators of 3d metals, HSE06 missed the measured gap, mostly an edge of absorption, by 0.7 eV on average, and was usually too wide.", "The remaining notes are on the crystal's structure and ground state.", "r²SCAN binds monovalent Cu in oxides too weakly against divalent Cu and the metal, by about 0.1 eV for each Cu atom in our test against measurement. So it makes Cu₂O unstable against CuO and Cu, though the real one is stable.", "r²SCAN+U can choose the wrong magnetic order, or give one to a crystal that really has none."], "caution": "Some of these results are doubtful; see the notes after them.", "values": {"refractive_index_at_long_wavelengths": 2.82, "electronic_permittivity": 7.96, "refractive_index_at_589_nm": 3.62, "refractive_index_at_589_nm_by_polarisation": {"across c": 3.71, "along c": 3.42}, "birefringence_at_long_wavelengths": 0.023, "birefringence_at_589_nm": 0.307, "abbe_number": null, "onset_of_direct_absorption_at_1_per_μm_eV": 2.16, "onset_above_band_gap_eV": 0.29, "onset_of_direct_absorption_at_10_per_μm_eV": 2.3, "direct_absorption_at_589_nm_per_μm": 0.53, "efficiency_of_an_ideal_solar_cell_0.5_μm_thick_by_direct_absorption_percent": 17.9}, "structure": {"cell": {"a": 4.555, "c": 8.892}, "sites": [["Cu", "2a", 0, 0, 0], ["Mn", "2a", 0, 0, 0.3328], ["Ta", "2a", 0, 0, 0.6686], ["O", "4c", 0.193, 0.193, 0.4958], ["O", "4c", 0.1905, 0.1905, 0.1723], ["O", "4c", 0.2058, 0.2058, 0.8302]], "relaxed_in": "r²SCAN+U (U = 1.7 eV on Mn)", "starting_structure": "a calculated one from the Alexandria database"}, "ground_state": {"method": "r²SCAN+U", "program": "dft", "energy_above_hull_meV_per_atom": 54, "magnetic_order": "antiferromagnetic"}, "notes_on_the_results": {"notes": ["Every transition is moved up by 1.17 eV, which makes the least direct gap 1.88 eV, as in HSE06. That is also its band gap, to within 0.02 eV.", "The transition across r²SCAN+U's least direct gap is forbidden or nearly so: its Kane energy 2|p|²/m is under 0.01 eV. The first transition at that point whose mean Kane energy is 1 eV or more lies 3.03 eV higher.", "The polarisations' onsets lie close together: their spread, from where one reaches 1 per μm to where all do, is 0.02 eV.", "Up to 9 eV, the mean ε₂, smoothed by 0.1 eV, has peaks of 12 at 2.6 eV, 8.2 at 5.0 eV and 7.6 at 7.0 eV.", "Light of 589 nm lies above the direct gap, so the index there is the real part of a complex one, which we haven't tested and which can change fast with the wavelength. The mean index rises by 0.3942 from 656 to 486 nm, for an Abbe number of 6.7, which doesn't count, since the crystal absorbs at or near those wavelengths.", "Sunlight (AM1.5G) offers 17.6 mA/cm² above the band gap of 1.87 eV, of which a film 500 nm thick on a mirror, with no reflection at its front, absorbs 12.4. With only the radiative loss of a perfect absorber with that gap, a film's efficiency would be 17.9%. That is as uncertain as the absorption near the edge.", "The shift exceeds the gap that it corrects, so the strength of the absorption near the edge is uncertain. Where that absorption is strong, the index is uncertain too, even at long wavelengths. In a magnet one shift for all transitions is crude, and those within an ion's own shell, which colour many such crystals, are missing. Its magnetic order, with its orbitals, has less symmetry than the given structure, and so adds to any difference between polarisations. Domains, or warmth, would average that part out.", "The order of its spins splits polarisations that the given structure makes alike, so the spread of the onsets is unsure, and the birefringence may owe something to that order.", "The remaining notes are on the crystal's structure and ground state.", "In its magnetic order, a distortion shifts atoms by up to 0.01 Å, which is averaged out in the structure that is given.", "The crystal has moments on Cu, which has no U, and in our tests on such compounds the gap in r²SCAN+U was typically a third of HSE06's."]}, "run_times": {"this_property": ["HSE06 single point with band energies (36 atoms, 30 k-points, bands at 8 k-points, spin-polarised): 2.0 min on 32 vCPUs (Intel Xeon).", "r²SCAN+U single point with independent-particle optics (36 atoms, 256 k-points, 295 bands, k·p interpolation between the k-points, spin-polarised): 14 min on 16 vCPUs (Intel Xeon).", "r²SCAN+U single point with independent-particle optics (36 atoms, 256 k-points, 1 k-point for the optics, 84 empty bands, spin-polarised): 2.0 min on 16 vCPUs (AMD EPYC).", "Together these used 5.3 vCPU-hours."]}}